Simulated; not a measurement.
{"formula": "Ni3Sn4", "space_group": "C2/m", "property": "the elastic constants, and the bulk, shear and Young's moduli", "method": {"name": "small strains, starting from the crystal as relaxed in OFR2", "program": "VASP 6.6.1", "run_in": "OFR2", "as_run": ["VASP strained the relaxed crystal, in OFR2."], "in_general": "The cell is strained slightly along each independent direction, its atoms are relaxed, and the elastic constants are read from the stresses, in the ground state's own method and magnetic order. The moduli are Hill's means for a dense polycrystal at 0 K. They say how a perfect crystal gives at first, and nothing of when it yields or breaks. Our DFT code, VASP or ABINIT gives the forces and stresses, and our own scripts fit the constants to them. Outside our DFT code they also relax the atoms, and they correct VASP's stress for its cutoff."}, "notes": ["VASP strained the relaxed crystal, in OFR2."], "structure": {"cell": {"a": 12.094, "b": 4.04, "c": 5.191, "beta": 105.15}, "sites": [["Ni", "2a", 0, 0, 0], ["Ni", "4i", 0.2155, 0, 0.3361], ["Sn", "4i", 0.1722, 0, 0.8121], ["Sn", "4i", 0.4281, 0, 0.6865]], "relaxed_in": "OFR2", "starting_structure": "a measured one from the Crystallography Open Database"}, "values": {"bulk_modulus_in_GPa": 116, "shear_modulus_in_GPa": 55, "Young's_modulus_in_GPa": 142}, "notes_on_the_results": {"notes": ["Elastic constants in GPa (atoms relaxed under strains of about 2%, x along a and y in the plane of a and b): C₁₁ = 205, C₁₂ = 76.3, C₁₃ = 73.7, C₂₂ = 178, C₂₃ = 92.4, C₃₃ = 187, C₄₄ = 67.7, C₅₅ = 56.6, C₆₆ = 50.7, C₁₅ = −26.1, C₂₅ = 6.9, C₃₅ = −8.4, C₄₆ = 10.1.", "A polycrystal, by Hill's mean: bulk modulus 116 GPa, shear modulus 54.8 GPa, Young's modulus 142 GPa, Poisson's ratio 0.30."]}, "run_times": {"this_calculation": ["The learned potential PET-OMat, finite-difference Hessian to precondition DFT's relaxation, 8 runs (7 atoms): 10 to 12 s each on 4 vCPUs (AMD EPYC), summing to 94 s.", "VASP, OFR2 relaxation in a fixed cell for the elastic constants, 8 runs (7 atoms, 3,757 k-points, 3 steps): 1.9 to 4.0 h each on 32 vCPUs, summing to 25 h.", "Together these used 803 vCPU-hours."]}}